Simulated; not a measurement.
{"formula": "HgCdS2", "space_group": "Pna2_1", "property": "point defect", "of": {"defect": "S on Hg's site"}, "method": {"name": "r²SCAN+rVV10 supercell at one k-point, searched from several starting structures in PBEsol, corrected for its size, and set against HSE06's band edges", "program": "VASP 6.6.1, with our DFT code for the band edges and the permittivity, and pydefect 0.10.1 for the correction"}, "notes": ["Charges from +4 to −2 were calculated, in a supercell of 48 atoms whose images lie 9.9 Å apart. There, at one mean-value k-point, away from Γ, VASP relaxed 27 defect structures with PBEsol, and then, with r²SCAN+rVV10, the best at each charge that the defect held. A relaxation stops, often at its first step in the second functional, once it is predicted to gain under 4 meV more in the first or 8 meV in the second, and that gain is counted. One that runs out of steps may have up to 50 meV left. The size correction (after Kumagai and Oba) uses a static permittivity of 12.5 to 13.8 by axis.", "The remaining notes are on the crystal's structure and ground state.", "Without spin–orbit coupling, a narrow gap in r²SCAN+rVV10 of a compound of Sb, Te, Hg or Tl can be too wide as well as too narrow."], "caution": "Some of these results are doubtful; see the notes after them.", "values": {"host_band_gap_eV": 1.32, "stable_charges": [2, 1, 0, -2], "transition_levels": [{"charges": "+2/+1", "above_valence_band_eV": 0.29, "below_conduction_band_eV": 1.03}, {"charges": "+1/0", "above_valence_band_eV": 0.56, "below_conduction_band_eV": 0.76}, {"charges": "0/-2", "above_valence_band_eV": 1.3, "below_conduction_band_eV": 0.02}], "formation_energy_with_fermi_level_at_valence_band_top_eV": {"+2": 0.87, "+1": 1.16, "0": 1.72, "-1": 3.13, "-2": 4.32}, "formation_energy_with_fermi_level_in_mid_gap_eV": 1.72, "growth_for_these_energies": {"favours_the_defect": "most", "chemical_potentials_from_elements_at_0_K_eV": {"S": 0.0, "Hg": -0.48}, "in_equilibrium_with": ["the phases into which the crystal would decompose, in its place", "elemental S", "solid HgS from the Materials Project"]}, "opposite_growth": {"chemical_potentials_from_elements_at_0_K_eV": {"S": -0.48, "Hg": 0.0}, "in_equilibrium_with": ["the phases into which the crystal would decompose, in its place", "elemental Hg", "solid HgS from the Materials Project"], "adds_to_formation_energy_eV": 0.97}, "unpaired_electrons": {"+2": 0, "+1": 1, "0": 0, "-2": 0}, "capture_of_a_carrier": {"charge_before": 1, "captures": "electron", "zero_phonon_line_eV": 0.76, "relaxation_energy_eV": 0.58, "mean_phonon_energy_meV": 20, "huang_rhys_factor": 29.2, "classical_barrier_to_nonradiative_capture_eV": 0.01, "emission_peak_if_radiative_eV": null, "emission_width_at_300_K_eV": null}}, "structure": {"cell": {"a": 7.2, "b": 8.304, "c": 6.777}, "sites": [["Hg", "4a", 0.0834, 0.1245, 0], ["Cd", "4a", 0.0838, 0.6245, 0.0002], ["S", "4a", 0.0821, 0.6237, 0.6261], ["S", "4a", 0.0844, 0.1269, 0.6224]], "relaxed_in": "r²SCAN+rVV10", "starting_structure": "a calculated one from the Alexandria database"}, "ground_state": {"method": "r²SCAN+rVV10", "program": "our DFT code", "energy_above_hull_meV_per_atom": 25, "magnetic_order": "none"}, "notes_on_the_results": {"notes": ["Aligned by the mean electrostatic potential, HSE06's valence-band top lies 0.35 eV below r²SCAN+rVV10's, and its conduction-band bottom 0.29 eV above r²SCAN+rVV10's, whose gap is 0.69 eV with the supercell's settings. These values leave out spin–orbit coupling, which narrows the ground state's gap by 0.03 eV. Unless it is said below, a deep level stays put while those edges move, so its depth changes by that edge's shift.", "The level (0/−2) takes more than one electron at once (negative U), and there the charge −1 lies 0.11 eV higher.", "At a charge of +2, it has 3 S at 2.04 to 2.35 Å, where Hg had 4 S at 2.55 Å (of which 1 S is now 2.89 Å away), and lies 0.3 Å off the site. At a charge of +1, with one unpaired electron and 39% of the atoms' spin on one S, it has 2 S at 2.07 Å, where Hg had 4 S at 2.55 Å (of which 2 S are now 2.86 to 2.97 Å away), and lies 0.6 Å off the site. At a charge of 0, it has 2 S at 2.14 Å, where Hg had 4 S at 2.55 Å (of which 2 S are now 2.87 to 3.24 Å away), and lies 0.9 Å off the site. At a charge of −2, it has 1 S at 2.08 Å and 1 Cd at 2.48 Å, where Hg had 4 S at 2.55 Å (of which 3 S are now 3.11 to 3.84 Å away), and lies 1.9 Å off the site, and one S atom has moved 1.2 Å away from the defect's site.", "These energies put the crystal 25 meV per atom above its competing phases of other formulas, which is within the functional's error, so it is taken as level with them, which narrows the chemical potentials' range or fixes them.", "At a charge of +1 the defect can capture an electron from the conduction-band bottom, which frees 0.76 eV. The atoms then move, by 7.4 amu^½ Å in mass-weighted distance, and give 0.58 eV to phonons, so the emission peaks at 0.18 eV. Of that relaxation, 0.12 eV is the correction for the cell's size, mostly for the ions' polarisation beyond it. The motion and its forces are only those within the cell. By the forces that set off that motion, the phonons' mean energy is 20 meV, and so the Huang–Rhys factor is 29. That makes the band 0.25 eV wide at half its height in the cold, and 0.42 eV at 300 K. The two states' parabolas cross 0.01 eV up, which is the classical barrier to capture without light. Any error in HSE06's gap passes into these energies. Stiff modes rule the phonons' mean energy, so the Huang–Rhys factor is a lower bound. By these energies so much of what the capture frees goes to phonons that it would hardly give light, so its peak and width are only for information. In our tests in GaN, this method's emission peaks were 0.15 to 0.9 eV too low.", "That near the valence-band top, and at so high a charge, (+2/+1) may not lie in the gap at all, given the error of the correction for the cell's size. That near the conduction-band bottom, and at so high a charge, (0/−2) may not lie in the gap at all, given the error of the correction for the cell's size.", "The level (+2/+1) lies inside r²SCAN's own valence band, and would leave the gap if it moved with that edge to HSE06's. The level (0/−2) lies inside r²SCAN's own conduction band, and would leave the gap if it moved with that edge to HSE06's. Only the nearest neighbours are listed, so longer bonds may be left out."], "on_the_method": {"known_error": "This sort of defect wasn't checked systematically, but donors' levels deeper than 0.1 eV were 0.4 eV from measured ones on average, and anion vacancies' 0.6 eV; formation energies were 0.5 eV off for Schottky and Frenkel pairs, nearly all in halides, and a like calculation of neutral oxygen vacancies was 0.8 eV off."}}, "run_times": {"this_property": ["Our DFT code, r²SCAN single point, 2 runs (16 atoms): 27 s (36 k-points) and 38 s (96 k-points) on 4 vCPUs (AMD EPYC).", "Our DFT code, r²SCAN single point with band energies (16 atoms, 72 k-points, bands at 93 k-points): 34 s on 16 vCPUs (AMD EPYC).", "Our DFT code, r²SCAN single point with band energies (16 atoms, 72 k-points, bands at 4 k-points): 43 s on 4 vCPUs (AMD EPYC).", "Our DFT code, HSE06 single point (16 atoms, 54 k-points): 2.0 min on 32 vCPUs (AMD EPYC).", "Our DFT code, r²SCAN single point with band energies (16 atoms, 54 k-points, bands at 4 k-points): 18 s on 4 vCPUs (AMD EPYC).", "Our DFT code, r²SCAN DFPT Γ-point phonons, permittivity and Born charges with their ground state (16 atoms, 96 k-points, further k-points of its own for the field's response): 5.4 min on 16 vCPUs (AMD EPYC).", "pydefect, finite-size charge corrections, 26 runs: 2 to 3 s each on 4 vCPUs (AMD EPYC), summing to 68 s.", "Its runs, timed or not, include those on the perfect crystal, and any on an element, but not those behind its hull of competing phases."]}}